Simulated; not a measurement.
{"formula": "CaTa2O6", "space_group": "Pnma", "property": "shifts of the vibrations at Γ with pressure", "method": {"name": "harmonic modes at Γ, from force constants by perturbation theory in r²SCAN, in cells with 2% less and more volume, with the shape and atoms relaxed", "program": "The DFT code, with our own scripts for the modes and their slopes", "known_error": "In our tests on 14 insulators without moments, half of 62 measured slopes, all under 10 cm⁻¹ per GPa, were met within 0.4, and nine in ten within 1.1."}, "notes": ["A Grüneisen parameter is −d ln ν/d ln V, and a slope is that times the frequency over the bulk modulus, both at zero pressure and 0 K.", "Under 50 cm⁻¹ neither a Grüneisen parameter nor a slope counts as a value, since a small error in the forces can change them much.", "In our tests, two codes' Grüneisen parameters differed by up to 0.15 for lines above 170 cm⁻¹, and mostly by up to 0.4 for those from 90 to 150, and none under 90 was compared. For a line near 90 cm⁻¹ that pressure softens fast, they were −5.9 and −4.4.", "Polar modes are taken at their transverse frequencies.", "The values leave out spin–orbit coupling.", "The remaining notes are on the crystal's structure and ground state.", "In a wide-gap oxide of Ti, V, Nb, Ta, Mo or W, the gap in r²SCAN is typically 0 to 15% below the measured edge of absorption, by our tests."], "values": {"highest_mode_slope_cm-1_per_GPa": 3.2, "highest_mode_gruneisen_parameter": 0.5, "least_gruneisen_parameter_of_modes_from_50_cm-1": 0.21, "modes": [{"frequency_cm-1": 49, "symmetry": "Au", "allowed_in": "neither Raman nor infrared", "gruneisen_parameter": null, "slope_cm-1_per_GPa": null, "kinetic_energy_and_motion": "Ta 93%"}, {"frequency_cm-1": 53, "symmetry": "B1g", "allowed_in": "Raman", "gruneisen_parameter": 3.7, "slope_cm-1_per_GPa": 1.4, "kinetic_energy_and_motion": "Ta 99%"}, {"frequency_cm-1": 59, "symmetry": "B3g", "allowed_in": "Raman", "gruneisen_parameter": 3.0, "slope_cm-1_per_GPa": 1.3, "kinetic_energy_and_motion": "Ta 98%"}, {"frequency_cm-1": 64, "symmetry": "B2u", "allowed_in": "infrared", "gruneisen_parameter": 1.6, "slope_cm-1_per_GPa": 0.7, "kinetic_energy_and_motion": "Ta 94%"}, {"frequency_cm-1": 83, "symmetry": "Ag", "allowed_in": "Raman", "gruneisen_parameter": 1.8, "slope_cm-1_per_GPa": 1.0, "kinetic_energy_and_motion": "Ta 88%"}, {"frequency_cm-1": 90, "symmetry": "B1g", "allowed_in": "Raman", "gruneisen_parameter": 1.1, "slope_cm-1_per_GPa": 0.7, "kinetic_energy_and_motion": "Ta 97%"}, {"frequency_cm-1": 103, "symmetry": "Au", "allowed_in": "neither Raman nor infrared", "gruneisen_parameter": 0.8, "slope_cm-1_per_GPa": 0.6, "kinetic_energy_and_motion": "Ta 84%, O 16%"}, {"frequency_cm-1": 107, "symmetry": "B3u", "allowed_in": "infrared", "gruneisen_parameter": 1.1, "slope_cm-1_per_GPa": 0.8, "kinetic_energy_and_motion": "Ta 64%, O 22%"}, {"frequency_cm-1": 125, "symmetry": "B2u", "allowed_in": "infrared", "gruneisen_parameter": 2.6, "slope_cm-1_per_GPa": 2.3, "kinetic_energy_and_motion": "Ta 62%, O 28%"}, {"frequency_cm-1": 137, "symmetry": "B2g", "allowed_in": "Raman", "gruneisen_parameter": 2.2, "slope_cm-1_per_GPa": 2.2, "kinetic_energy_and_motion": "Ca 58%, Ta 31%"}, {"frequency_cm-1": 143, "symmetry": "B3g", "allowed_in": "Raman", "gruneisen_parameter": 0.7, "slope_cm-1_per_GPa": 0.7, "kinetic_energy_and_motion": "Ta 74%, Ca 16%"}, {"frequency_cm-1": 146, "symmetry": "Ag", "allowed_in": "Raman", "gruneisen_parameter": 1.9, "slope_cm-1_per_GPa": 2.0, "kinetic_energy_and_motion": "Ca 60%, Ta 32%"}, {"frequency_cm-1": 146, "symmetry": "B1u", "allowed_in": "infrared", "gruneisen_parameter": 1.9, "slope_cm-1_per_GPa": 1.9, "kinetic_energy_and_motion": "Ta 70%, O 26%"}, {"frequency_cm-1": 160, "symmetry": "Au", "allowed_in": "neither Raman nor infrared", "gruneisen_parameter": 0.8, "slope_cm-1_per_GPa": 1.0, "kinetic_energy_and_motion": "Ta 65%, Ca 29%"}, {"frequency_cm-1": 161, "symmetry": "B2g", "allowed_in": "Raman", "gruneisen_parameter": 1.0, "slope_cm-1_per_GPa": 1.1, "kinetic_energy_and_motion": "Ta 84%"}, {"frequency_cm-1": 161, "symmetry": "B1u", "allowed_in": "infrared", "gruneisen_parameter": 3.5, "slope_cm-1_per_GPa": 4.0, "kinetic_energy_and_motion": "Ca 80%, Ta 15%"}, {"frequency_cm-1": 168, "symmetry": "B3g", "allowed_in": "Raman", "gruneisen_parameter": 1.4, "slope_cm-1_per_GPa": 1.6, "kinetic_energy_and_motion": "Ta 76%"}, {"frequency_cm-1": 170, "symmetry": "Ag", "allowed_in": "Raman", "gruneisen_parameter": 1.9, "slope_cm-1_per_GPa": 2.3, "kinetic_energy_and_motion": "Ta 49%, O 49%"}, {"frequency_cm-1": 171, "symmetry": "Au", "allowed_in": "neither Raman nor infrared", "gruneisen_parameter": 2.82, "slope_cm-1_per_GPa": 3.5, "kinetic_energy_and_motion": "Ca 51%, Ta 30%, O 19%"}, {"frequency_cm-1": 173, "symmetry": "B3u", "allowed_in": "infrared", "gruneisen_parameter": 2.93, "slope_cm-1_per_GPa": 3.6, "kinetic_energy_and_motion": "Ca 62%, Ta 19%, O 19%"}, {"frequency_cm-1": 176, "symmetry": "B2u", "allowed_in": "infrared", "gruneisen_parameter": 2.71, "slope_cm-1_per_GPa": 3.4, "kinetic_energy_and_motion": "Ca 39%, Ta 33%, O 28%"}, {"frequency_cm-1": 181, "symmetry": "B2g", "allowed_in": "Raman", "gruneisen_parameter": 0.92, "slope_cm-1_per_GPa": 1.2, "kinetic_energy_and_motion": "Ta 77%, O 21%"}, {"frequency_cm-1": 187, "symmetry": "B1g", "allowed_in": "Raman", "gruneisen_parameter": 1.96, "slope_cm-1_per_GPa": 2.6, "kinetic_energy_and_motion": "Ta 48%, O 36%, Ca 16%"}, {"frequency_cm-1": 189, "symmetry": "B1u", "allowed_in": "infrared", "gruneisen_parameter": 0.47, "slope_cm-1_per_GPa": 0.6, "kinetic_energy_and_motion": "Ta 44%, O 43%"}, {"frequency_cm-1": 201, "symmetry": "B3u", "allowed_in": "infrared", "gruneisen_parameter": 0.54, "slope_cm-1_per_GPa": 0.8, "kinetic_energy_and_motion": "Ta 58%, O 30%"}, {"frequency_cm-1": 206, "symmetry": "B2u", "allowed_in": "infrared", "gruneisen_parameter": 2.15, "slope_cm-1_per_GPa": 3.2, "kinetic_energy_and_motion": "O 56%, Ca 41%"}, {"frequency_cm-1": 208, "symmetry": "B2g", "allowed_in": "Raman", "gruneisen_parameter": 2.48, "slope_cm-1_per_GPa": 3.7, "kinetic_energy_and_motion": "Ca 68%, O 19%"}, {"frequency_cm-1": 209, "symmetry": "Ag", "allowed_in": "Raman", "gruneisen_parameter": 2.42, "slope_cm-1_per_GPa": 3.6, "kinetic_energy_and_motion": "Ca 60%, O 20%, Ta 20%"}, {"frequency_cm-1": 213, "symmetry": "B3u", "allowed_in": "infrared", "gruneisen_parameter": 2.44, "slope_cm-1_per_GPa": 3.7, "kinetic_energy_and_motion": "O 69%, Ca 24%"}, {"frequency_cm-1": 221, "symmetry": "B3u", "allowed_in": "infrared", "gruneisen_parameter": 2.15, "slope_cm-1_per_GPa": 3.4, "kinetic_energy_and_motion": "O 47%, Ca 40%"}, {"frequency_cm-1": 225, "symmetry": "Ag", "allowed_in": "Raman", "gruneisen_parameter": 3.39, "slope_cm-1_per_GPa": 5.4, "kinetic_energy_and_motion": "Ca 68%, Ta 16%, O 15%"}, {"frequency_cm-1": 226, "symmetry": "B1u", "allowed_in": "infrared", "gruneisen_parameter": 2.57, "slope_cm-1_per_GPa": 4.1, "kinetic_energy_and_motion": "Ca 59%, O 29%"}, {"frequency_cm-1": 227, "symmetry": "B2g", "allowed_in": "Raman", "gruneisen_parameter": 3.21, "slope_cm-1_per_GPa": 5.2, "kinetic_energy_and_motion": "Ca 61%, O 23%, Ta 16%"}, {"frequency_cm-1": 236, "symmetry": "B3g", "allowed_in": "Raman", "gruneisen_parameter": 1.51, "slope_cm-1_per_GPa": 2.5, "kinetic_energy_and_motion": "Ca 44%, O 38%, Ta 18%"}, {"frequency_cm-1": 242, "symmetry": "Ag", "allowed_in": "Raman", "gruneisen_parameter": 1.22, "slope_cm-1_per_GPa": 2.1, "kinetic_energy_and_motion": "O 77%, Ta 20%"}, {"frequency_cm-1": 242, "symmetry": "B1g", "allowed_in": "Raman", "gruneisen_parameter": 1.34, "slope_cm-1_per_GPa": 2.3, "kinetic_energy_and_motion": "Ca 67%, O 32%"}, {"frequency_cm-1": 248, "symmetry": "Au", "allowed_in": "neither Raman nor infrared", "gruneisen_parameter": 0.65, "slope_cm-1_per_GPa": 1.2, "kinetic_energy_and_motion": "O 82%"}, {"frequency_cm-1": 255, "symmetry": "B1g", "allowed_in": "Raman", "gruneisen_parameter": 0.21, "slope_cm-1_per_GPa": 0.4, "kinetic_energy_and_motion": "O 54%, Ta 32%"}, {"frequency_cm-1": 255, "symmetry": "B3u", "allowed_in": "infrared", "gruneisen_parameter": 1.89, "slope_cm-1_per_GPa": 3.4, "kinetic_energy_and_motion": "O 63%, Ca 31%"}, {"frequency_cm-1": 259, "symmetry": "B1u", "allowed_in": "infrared", "gruneisen_parameter": 0.88, "slope_cm-1_per_GPa": 1.6, "kinetic_energy_and_motion": "O 75%, Ca 15%"}, {"frequency_cm-1": 264, "symmetry": "B3g", "allowed_in": "Raman", "gruneisen_parameter": 0.85, "slope_cm-1_per_GPa": 1.6, "kinetic_energy_and_motion": "O 58%, Ca 23%, Ta 19%"}, {"frequency_cm-1": 270, "symmetry": "B2g", "allowed_in": "Raman", "gruneisen_parameter": 1.54, "slope_cm-1_per_GPa": 3.0, "kinetic_energy_and_motion": "O 84%"}, {"frequency_cm-1": 281, "symmetry": "B2g", "allowed_in": "Raman", "gruneisen_parameter": 0.33, "slope_cm-1_per_GPa": 0.7, "kinetic_energy_and_motion": "O 92%"}, {"frequency_cm-1": 286, "symmetry": "Ag", "allowed_in": "Raman", "gruneisen_parameter": 1.13, "slope_cm-1_per_GPa": 2.3, "kinetic_energy_and_motion": "O 95%"}, {"frequency_cm-1": 286, "symmetry": "B1u", "allowed_in": "infrared", "gruneisen_parameter": 1.28, "slope_cm-1_per_GPa": 2.6, "kinetic_energy_and_motion": "O 76%, Ta 16%"}, {"frequency_cm-1": 291, "symmetry": "Au", "allowed_in": "neither Raman nor infrared", "gruneisen_parameter": 0.88, "slope_cm-1_per_GPa": 1.8, "kinetic_energy_and_motion": "O 96%"}, {"frequency_cm-1": 313, "symmetry": "B2u", "allowed_in": "infrared", "gruneisen_parameter": 0.73, "slope_cm-1_per_GPa": 1.6, "kinetic_energy_and_motion": "O 90%"}, {"frequency_cm-1": 316, "symmetry": "Ag", "allowed_in": "Raman", "gruneisen_parameter": 0.33, "slope_cm-1_per_GPa": 0.7, "kinetic_energy_and_motion": "O 84%"}, {"frequency_cm-1": 320, "symmetry": "B3g", "allowed_in": "Raman", "gruneisen_parameter": 0.63, "slope_cm-1_per_GPa": 1.4, "kinetic_energy_and_motion": "O 96%"}, {"frequency_cm-1": 327, "symmetry": "B3u", "allowed_in": "infrared", "gruneisen_parameter": 1.02, "slope_cm-1_per_GPa": 2.4, "kinetic_energy_and_motion": "O 94%"}, {"frequency_cm-1": 327, "symmetry": "B1g", "allowed_in": "Raman", "gruneisen_parameter": 0.72, "slope_cm-1_per_GPa": 1.7, "kinetic_energy_and_motion": "O 97%"}, {"frequency_cm-1": 332, "symmetry": "B2g", "allowed_in": "Raman", "gruneisen_parameter": 0.6, "slope_cm-1_per_GPa": 1.4, "kinetic_energy_and_motion": "O 90%"}, {"frequency_cm-1": 338, "symmetry": "Ag", "allowed_in": "Raman", "gruneisen_parameter": 1.75, "slope_cm-1_per_GPa": 4.2, "kinetic_energy_and_motion": "O 74%, Ta 25%"}, {"frequency_cm-1": 344, "symmetry": "B1u", "allowed_in": "infrared", "gruneisen_parameter": 1.09, "slope_cm-1_per_GPa": 2.7, "kinetic_energy_and_motion": "O 87%"}, {"frequency_cm-1": 351, "symmetry": "B1u", "allowed_in": "infrared", "gruneisen_parameter": 0.64, "slope_cm-1_per_GPa": 1.6, "kinetic_energy_and_motion": "O 88%"}, {"frequency_cm-1": 355, "symmetry": "B3u", "allowed_in": "infrared", "gruneisen_parameter": 1.13, "slope_cm-1_per_GPa": 2.9, "kinetic_energy_and_motion": "O 83%"}, {"frequency_cm-1": 360, "symmetry": "B2g", "allowed_in": "Raman", "gruneisen_parameter": 0.99, "slope_cm-1_per_GPa": 2.5, "kinetic_energy_and_motion": "O 75%, Ta 24%"}, {"frequency_cm-1": 364, "symmetry": "B2u", "allowed_in": "infrared", "gruneisen_parameter": 1.03, "slope_cm-1_per_GPa": 2.7, "kinetic_energy_and_motion": "O 84%, Ta 16%; stretches Ta–O"}, {"frequency_cm-1": 365, "symmetry": "Ag", "allowed_in": "Raman", "gruneisen_parameter": 0.23, "slope_cm-1_per_GPa": 0.6, "kinetic_energy_and_motion": "O 83%, Ta 17%"}, {"frequency_cm-1": 373, "symmetry": "B1g", "allowed_in": "Raman", "gruneisen_parameter": 1.95, "slope_cm-1_per_GPa": 5.2, "kinetic_energy_and_motion": "O 84%, Ta 15%"}, {"frequency_cm-1": 375, "symmetry": "Au", "allowed_in": "neither Raman nor infrared", "gruneisen_parameter": 2.01, "slope_cm-1_per_GPa": 5.4, "kinetic_energy_and_motion": "O 93%"}, {"frequency_cm-1": 389, "symmetry": "B2g", "allowed_in": "Raman", "gruneisen_parameter": 0.76, "slope_cm-1_per_GPa": 2.1, "kinetic_energy_and_motion": "O 93%"}, {"frequency_cm-1": 392, "symmetry": "B1u", "allowed_in": "infrared", "gruneisen_parameter": 1.68, "slope_cm-1_per_GPa": 4.7, "kinetic_energy_and_motion": "O 85%"}, {"frequency_cm-1": 395, "symmetry": "B3g", "allowed_in": "Raman", "gruneisen_parameter": 1.6, "slope_cm-1_per_GPa": 4.5, "kinetic_energy_and_motion": "O 91%; stretches Ta–O"}, {"frequency_cm-1": 396, "symmetry": "Au", "allowed_in": "neither Raman nor infrared", "gruneisen_parameter": 1.35, "slope_cm-1_per_GPa": 3.8, "kinetic_energy_and_motion": "O 94%; stretches Ta–O"}, {"frequency_cm-1": 409, "symmetry": "Ag", "allowed_in": "Raman", "gruneisen_parameter": 1.85, "slope_cm-1_per_GPa": 5.4, "kinetic_energy_and_motion": "O 93%"}, {"frequency_cm-1": 417, "symmetry": "B3u", "allowed_in": "infrared", "gruneisen_parameter": 0.76, "slope_cm-1_per_GPa": 2.3, "kinetic_energy_and_motion": "O 86%"}, {"frequency_cm-1": 422, "symmetry": "B1u", "allowed_in": "infrared", "gruneisen_parameter": 0.86, "slope_cm-1_per_GPa": 2.6, "kinetic_energy_and_motion": "O 90%"}, {"frequency_cm-1": 434, "symmetry": "B3u", "allowed_in": "infrared", "gruneisen_parameter": 0.72, "slope_cm-1_per_GPa": 2.2, "kinetic_energy_and_motion": "O 95%"}, {"frequency_cm-1": 437, "symmetry": "B2u", "allowed_in": "infrared", "gruneisen_parameter": 1.42, "slope_cm-1_per_GPa": 4.4, "kinetic_energy_and_motion": "O 95%"}, {"frequency_cm-1": 447, "symmetry": "B1g", "allowed_in": "Raman", "gruneisen_parameter": 1.09, "slope_cm-1_per_GPa": 3.5, "kinetic_energy_and_motion": "O 100%; stretches Ta–O"}, {"frequency_cm-1": 451, "symmetry": "B2g", "allowed_in": "Raman", "gruneisen_parameter": 0.86, "slope_cm-1_per_GPa": 2.8, "kinetic_energy_and_motion": "O 94%"}, {"frequency_cm-1": 460, "symmetry": "B1u", "allowed_in": "infrared", "gruneisen_parameter": 1.18, "slope_cm-1_per_GPa": 3.9, "kinetic_energy_and_motion": "O 94%"}, {"frequency_cm-1": 465, "symmetry": "B3g", "allowed_in": "Raman", "gruneisen_parameter": 0.88, "slope_cm-1_per_GPa": 2.9, "kinetic_energy_and_motion": "O 99%; stretches Ta–O"}, {"frequency_cm-1": 466, "symmetry": "B2g", "allowed_in": "Raman", "gruneisen_parameter": 1.12, "slope_cm-1_per_GPa": 3.7, "kinetic_energy_and_motion": "O 94%; stretches Ta–O"}, {"frequency_cm-1": 472, "symmetry": "Ag", "allowed_in": "Raman", "gruneisen_parameter": 0.91, "slope_cm-1_per_GPa": 3.1, "kinetic_energy_and_motion": "O 99%"}, {"frequency_cm-1": 474, "symmetry": "B3u", "allowed_in": "infrared", "gruneisen_parameter": 0.75, "slope_cm-1_per_GPa": 2.5, "kinetic_energy_and_motion": "O 87%"}, {"frequency_cm-1": 486, "symmetry": "B3u", "allowed_in": "infrared", "gruneisen_parameter": 1.47, "slope_cm-1_per_GPa": 5.1, "kinetic_energy_and_motion": "O 93%"}, {"frequency_cm-1": 492, "symmetry": "Ag", "allowed_in": "Raman", "gruneisen_parameter": 0.82, "slope_cm-1_per_GPa": 2.9, "kinetic_energy_and_motion": "O 99%; stretches Ta–O"}, {"frequency_cm-1": 495, "symmetry": "B1u", "allowed_in": "infrared", "gruneisen_parameter": 0.93, "slope_cm-1_per_GPa": 3.3, "kinetic_energy_and_motion": "O 94%"}, {"frequency_cm-1": 499, "symmetry": "B2g", "allowed_in": "Raman", "gruneisen_parameter": 1.03, "slope_cm-1_per_GPa": 3.6, "kinetic_energy_and_motion": "O 97%"}, {"frequency_cm-1": 500, "symmetry": "B2u", "allowed_in": "infrared", "gruneisen_parameter": 1.37, "slope_cm-1_per_GPa": 4.9, "kinetic_energy_and_motion": "O 95%; stretches Ta–O"}, {"frequency_cm-1": 521, "symmetry": "B1g", "allowed_in": "Raman", "gruneisen_parameter": 1.27, "slope_cm-1_per_GPa": 4.7, "kinetic_energy_and_motion": "O 99%; stretches Ta–O"}, {"frequency_cm-1": 534, "symmetry": "B3u", "allowed_in": "infrared", "gruneisen_parameter": 1.18, "slope_cm-1_per_GPa": 4.5, "kinetic_energy_and_motion": "O 93%; stretches Ta–O"}, {"frequency_cm-1": 535, "symmetry": "Au", "allowed_in": "neither Raman nor infrared", "gruneisen_parameter": 1.19, "slope_cm-1_per_GPa": 4.5, "kinetic_energy_and_motion": "O 97%; stretches Ta–O"}, {"frequency_cm-1": 539, "symmetry": "B3g", "allowed_in": "Raman", "gruneisen_parameter": 1.22, "slope_cm-1_per_GPa": 4.7, "kinetic_energy_and_motion": "O 99%; stretches Ta–O"}, {"frequency_cm-1": 555, "symmetry": "Au", "allowed_in": "neither Raman nor infrared", "gruneisen_parameter": 1.16, "slope_cm-1_per_GPa": 4.6, "kinetic_energy_and_motion": "O 98%; stretches Ta–O"}, {"frequency_cm-1": 562, "symmetry": "B2u", "allowed_in": "infrared", "gruneisen_parameter": 1.03, "slope_cm-1_per_GPa": 4.1, "kinetic_energy_and_motion": "O 100%; stretches Ta–O"}, {"frequency_cm-1": 628, "symmetry": "B3g", "allowed_in": "Raman", "gruneisen_parameter": 1.02, "slope_cm-1_per_GPa": 4.6, "kinetic_energy_and_motion": "O 99%; stretches Ta–O"}, {"frequency_cm-1": 635, "symmetry": "B1g", "allowed_in": "Raman", "gruneisen_parameter": 0.96, "slope_cm-1_per_GPa": 4.3, "kinetic_energy_and_motion": "O 96%; stretches Ta–O"}, {"frequency_cm-1": 638, "symmetry": "B2u", "allowed_in": "infrared", "gruneisen_parameter": 1.1, "slope_cm-1_per_GPa": 5.0, "kinetic_energy_and_motion": "O 98%; stretches Ta–O"}, {"frequency_cm-1": 640, "symmetry": "Au", "allowed_in": "neither Raman nor infrared", "gruneisen_parameter": 1.03, "slope_cm-1_per_GPa": 4.7, "kinetic_energy_and_motion": "O 98%; stretches Ta–O"}, {"frequency_cm-1": 640, "symmetry": "B1u", "allowed_in": "infrared", "gruneisen_parameter": 0.97, "slope_cm-1_per_GPa": 4.4, "kinetic_energy_and_motion": "O 98%; stretches Ta–O"}, {"frequency_cm-1": 646, "symmetry": "B1g", "allowed_in": "Raman", "gruneisen_parameter": 0.97, "slope_cm-1_per_GPa": 4.5, "kinetic_energy_and_motion": "O 98%; stretches Ta–O"}, {"frequency_cm-1": 647, "symmetry": "B3g", "allowed_in": "Raman", "gruneisen_parameter": 0.99, "slope_cm-1_per_GPa": 4.6, "kinetic_energy_and_motion": "O 96%; stretches Ta–O"}, {"frequency_cm-1": 653, "symmetry": "Ag", "allowed_in": "Raman", "gruneisen_parameter": 0.91, "slope_cm-1_per_GPa": 4.2, "kinetic_energy_and_motion": "O 96%; stretches Ta–O"}, {"frequency_cm-1": 680, "symmetry": "Ag", "allowed_in": "Raman", "gruneisen_parameter": 0.93, "slope_cm-1_per_GPa": 4.5, "kinetic_energy_and_motion": "O 99%; stretches Ta–O"}, {"frequency_cm-1": 681, "symmetry": "B2g", "allowed_in": "Raman", "gruneisen_parameter": 0.9, "slope_cm-1_per_GPa": 4.3, "kinetic_energy_and_motion": "O 97%; stretches Ta–O"}, {"frequency_cm-1": 733, "symmetry": "B1u", "allowed_in": "infrared", "gruneisen_parameter": 0.79, "slope_cm-1_per_GPa": 4.1, "kinetic_energy_and_motion": "O 92%; stretches Ta–O"}, {"frequency_cm-1": 840, "symmetry": "B3u", "allowed_in": "infrared", "gruneisen_parameter": 0.56, "slope_cm-1_per_GPa": 3.4, "kinetic_energy_and_motion": "O 99%; stretches Ta–O"}, {"frequency_cm-1": 857, "symmetry": "Au", "allowed_in": "neither Raman nor infrared", "gruneisen_parameter": 0.62, "slope_cm-1_per_GPa": 3.8, "kinetic_energy_and_motion": "O 99%; stretches Ta–O"}, {"frequency_cm-1": 873, "symmetry": "B1g", "allowed_in": "Raman", "gruneisen_parameter": 0.61, "slope_cm-1_per_GPa": 3.8, "kinetic_energy_and_motion": "O 99%; stretches Ta–O"}, {"frequency_cm-1": 877, "symmetry": "B2g", "allowed_in": "Raman", "gruneisen_parameter": 0.49, "slope_cm-1_per_GPa": 3.1, "kinetic_energy_and_motion": "O 96%; stretches Ta–O"}, {"frequency_cm-1": 893, "symmetry": "B2u", "allowed_in": "infrared", "gruneisen_parameter": 0.54, "slope_cm-1_per_GPa": 3.4, "kinetic_energy_and_motion": "O 100%; stretches Ta–O"}, {"frequency_cm-1": 906, "symmetry": "B3g", "allowed_in": "Raman", "gruneisen_parameter": 0.5, "slope_cm-1_per_GPa": 3.2, "kinetic_energy_and_motion": "O 99%; stretches Ta–O"}], "bulk_modulus_GPa": 140, "percent_change_of_axes_for_1_percent_of_volume": {"a": 0.3, "b": 0.27, "c": 0.43}}, "structure": {"cell": {"a": 11.095, "b": 7.505, "c": 5.362}, "sites": [["Ca", "4c", 0.0418, 0.25, 0.0417], ["Ta", "8d", 0.1412, 0.5056, 0.5378], ["O", "4c", 0.1448, 0.25, 0.4479], ["O", "4c", 0.378, 0.25, 0.1629], ["O", "8d", 0.024, 0.5406, 0.2711], ["O", "8d", 0.2123, 0.061, 0.8702]], "relaxed_in": "r²SCAN", "starting_structure": "a measured one from the Crystallography Open Database"}, "ground_state": {"method": "r²SCAN", "program": "dft", "energy_above_hull_meV_per_atom": 0, "magnetic_order": "none"}, "notes_on_the_results": {"notes": ["A separate calculation of its harmonic spectrum, by frozen waves, found no imaginary mode at its own wavevectors."]}, "run_times": {"this_property": ["r²SCAN relaxation in a fixed cell, 6 runs (36 atoms, 96 k-points): from 24 s (2 steps) to 46 s (5 steps) on 16 vCPUs (AMD EPYC), summing to 3.3 min.", "r²SCAN DFPT Γ-point phonons with their ground state, 3 runs (36 atoms, 24 k-points): 92 s to 1.8 min each on 16 vCPUs (AMD EPYC), summing to 5.0 min.", "Together these used 2.2 vCPU-hours."]}}